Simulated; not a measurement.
{"material": "amorphous SiO₂/largely crystalline HfO₂ with an oxide layer of 75% Po and 25% Ga", "family": "dipole layers between amorphous silica and largely crystalline hafnia", "design": {"dopant": "Po", "codopant": "Ga", "share": 25}, "added_cations_1e14_per_cm2": {"Ga": 1.81, "Po": 5.44}, "method": "Learned potentials made this structure. NEP89 quenched the two films, and PET-MAD relaxed them, and then, with every mass set to 25 u, melted the middle of the stack at 5000 K, held it at 3200 K for 4.5 ps, cooled it to 1400 K in 9 ps and then to 100 K, and relaxed it. r²SCAN at 500 eV (PAW, Γ point, dipole correction) then relaxed it for up to 12 steps, towards 0.12 eV/Å. Atoms tagged 0 stayed where the potentials put them, and those tagged 2 moved as one body. The undoped stacks' and crystalline oxides' values were calculated beforehand in the DFT code, with the same PAW files. A threshold shift is the vacuum step of a blank, which is the same stack with a layer of HfO₂, less this stack's.", "check_against_measurements": "This method missed its check: for six elements, differences between mean shifts were 0.32 V off, where 0.25 was allowed and predicting no change gives 0.44. That supports a large change's direction, and not its size. The other quantities are unchecked. No measured shift was compared for Ga. No measured shift was compared for Po.", "limits": "There is no silicon channel, gate metal or fixed charge, and the layer was put at the interface by hand. The potentials have no explicit long-range electrostatics. PET-MAD's energies favour large dipoles more than r²SCAN's do, so it probably exaggerates differences between layers. The slab's free faces can set its gap. The melt's height is fixed by an assumed volume for each oxide, which the added thickness mostly repeats.", "note": "This is one small glass. Its step scatters from glass to glass by 0.6 to 1.2 V, depending on the layer, so only the mean of many is a prediction. A state's shares are as the DFT code divides it among the atoms, and another division would give other shares.", "zero_of_the_shifts": "The blank only adds HfO₂ to HfO₂, which should shift nothing, yet its vacuum step lies 0.26 ± 0.05 V from that of the stack with no layer, for an unknown cause. So the zero of these shifts is unsure by about that much, and those from the blank were mostly more negative than the measured ones.", "threshold_shift_of_all_cells_V": {"mean": -0.705, "standard_error": 0.066, "cells": 123, "mean_from_the_stack_with_no_layer": -0.446}, "r2SCAN": {"vacuum_step_hafnia_less_silica_eV": -0.994, "slab_gap_eV": 2.818, "highest_filled_state_shares": {"Si": 0.0, "O": 0.95, "Hf": 0.04, "Ga": 0.0, "Po": 0.0}, "lowest_empty_state_shares": {"Si": 0.04, "O": 0.45, "Hf": 0.01, "Ga": 0.0, "Po": 0.5}, "threshold_shift_V": -0.479, "largest_force_left_eV_per_angstrom": 0.133, "dopants": {"Ga": {"effective_coordination_number": 4.04, "oxygen_bond_angstrom": 1.878, "share_of_its_oxygens_on_Si": 0.5, "share_of_its_oxygens_on_Hf": 0.12}, "Po": {"effective_coordination_number": 3.98, "oxygen_bond_angstrom": 2.103, "share_of_its_oxygens_on_Si": 0.35, "share_of_its_oxygens_on_Hf": 0.52}}, "Si_O_Si_bridges": 43, "oxygens_on_one_Si": 10, "O_O_bonds": 0}, "structure_from_the_learned_potentials": {"cell_angstrom": [10.5, 10.5, 29.0], "elements": "Si Si O O O O O Si O O Si O O O Si O O O Si O O Si Si O O O O Si O O O O Si O Si O Si O Si O O O O O Si O Si Si Si O O Si Si O O O O O O Si O O O O O Si O Si Si O Si O O O O Hf O Hf Hf Hf O O O O O O Hf Hf Hf O O O Hf Hf Hf O O O O O Hf O O O O Hf Hf O O Hf O Hf O O O Hf Hf O O O Hf Hf O O Hf O Hf Hf O Hf O Hf O O O O O O O O O O O O O O O Ga Po Po O O Ga Po O O O Po Po O O O O O Po O O", "tags": "00011101010000001100100100011011000111101101111110000000010110110001011022212212211211211212211211212222111122221212121212111122212211111111222211111111111111111111111", "positions_angstrom": [[7.484, 8.54, 6.024], [7.099, 0.85, 6.012], [1.597, 6.34, 5.681], [6.189, 1.383, 11.562], [5.484, 6.478, 11.086], [8.213, 8.298, 10.837], [4.735, 9.194, 8.69], [1.784, 9.56, 11.324], [6.748, 2.186, 5.146], [8.631, 0.421, 11.276], [2.865, 2.581, 6.149], [6.34, 3.605, 7.256], [8.898, 7.745, 6.07], [1.711, 3.65, 5.712], [1.023, 4.974, 6.323], [5.766, 0.5, 6.912], [2.45, 9.071, 12.75], [0.577, 5.02, 12.298], [5.43, 6.338, 5.787], [4.28, 2.982, 5.508], [5.32, 3.811, 11.656], [6.027, 9.98, 8.162], [9.657, 0.68, 7.842], [9.69, 2.994, 11.419], [5.428, 6.012, 7.402], [2.886, 7.628, 7.638], [1.308, 4.886, 7.925], [2.835, 8.595, 14.253], [1.3, 6.168, 10.195], [9.919, 5.189, 6.131], [6.761, 0.17, 9.388], [3.988, 1.833, 12.829], [6.574, 5.019, 8.039], [10.076, 2.051, 8.637], [5.82, 3.424, 5.715], [1.929, 3.608, 10.304], [7.326, 1.148, 10.488], [4.611, 5.604, 16.145], [1.827, 5.009, 11.237], [6.456, 7.503, 5.358], [4.093, 2.09, 10.1], [9.735, 4.598, 9.423], [7.07, 8.876, 7.572], [1.841, 3.128, 13.85], [5.204, 4.947, 10.509], [6.563, 4.818, 9.609], [9.63, 4.362, 12.451], [4.822, 2.245, 11.56], [9.272, 9.456, 10.537], [3.097, 2.569, 7.748], [2.08, 8.963, 5.552], [1.762, 10.338, 6.382], [2.645, 7.499, 6.034], [8.332, 1.097, 7.032], [2.472, 10.2, 7.826], [7.482, 9.965, 5.212], [10.321, 6.966, 8.082], [2.548, 8.856, 10.062], [4.007, 6.961, 5.344], [0.394, 5.702, 8.969], [8.404, 2.363, 16.585], [2.395, 1.121, 5.628], [9.478, 10.02, 8.996], [4.054, 4.609, 9.399], [0.201, 0.15, 6.712], [9.241, 6.435, 6.961], [7.943, 5.784, 7.652], [9.405, 3.044, 9.737], [3.154, 8.936, 8.56], [0.196, 9.14, 11.227], [3.2, 3.192, 9.29], [5.884, 4.93, 5.06], [5.579, 4.202, 21.924], [5.581, 7.702, 21.917], [8.107, 0.709, 22.118], [0.348, 7.58, 19.721], [8.104, 7.707, 22.115], [4.323, 0.702, 23.501], [5.137, 0.581, 19.819], [9.572, 4.204, 23.513], [2.853, 7.699, 22.108], [2.956, 2.534, 16.377], [4.206, 5.932, 19.628], [0.332, 0.715, 21.92], [9.113, 8.06, 18.749], [9.591, 5.756, 19.81], [4.324, 4.2, 23.507], [7.963, 2.308, 18.572], [4.152, 0.881, 16.0], [5.612, 2.454, 23.881], [6.716, 5.985, 20.283], [0.328, 4.202, 21.93], [9.573, 7.705, 23.502], [8.09, 6.05, 18.552], [0.488, 4.279, 19.85], [3.173, 2.448, 23.936], [1.034, 9.447, 20.134], [9.082, 0.371, 18.732], [0.364, 9.457, 23.864], [6.764, 9.334, 20.172], [1.741, 9.453, 22.397], [0.33, 7.701, 21.919], [2.857, 0.705, 22.111], [3.174, 9.45, 23.922], [4.328, 3.953, 18.127], [0.31, 0.829, 19.645], [5.514, 4.178, 19.773], [8.422, 5.362, 11.987], [8.423, 5.96, 23.935], [9.576, 0.706, 23.505], [5.583, 0.712, 21.922], [1.737, 2.452, 22.41], [4.064, 9.385, 15.124], [5.612, 9.453, 23.869], [1.581, 2.46, 20.295], [6.989, 5.955, 22.406], [2.885, 2.472, 18.503], [8.104, 4.206, 22.127], [4.039, 0.778, 17.982], [3.174, 5.955, 23.933], [5.204, 7.67, 19.776], [6.991, 9.457, 22.405], [1.258, 7.046, 17.895], [9.665, 2.765, 19.497], [7.63, 9.491, 18.378], [6.822, 2.556, 20.316], [4.321, 7.7, 23.496], [1.736, 5.95, 22.409], [8.425, 9.456, 23.933], [3.27, 5.648, 17.727], [0.363, 5.957, 23.881], [6.988, 2.456, 22.412], [6.612, 0.81, 18.469], [2.395, 0.687, 14.807], [2.076, 5.506, 15.83], [1.873, 0.66, 11.327], [1.544, 6.021, 20.353], [7.742, 1.514, 13.808], [6.407, 9.594, 16.688], [1.756, 4.254, 18.305], [8.425, 2.455, 23.94], [5.612, 5.954, 23.873], [0.364, 2.452, 23.884], [2.853, 4.201, 22.124], [4.088, 7.683, 17.71], [3.728, 7.223, 14.049], [0.282, 1.036, 13.602], [9.27, 1.586, 12.86], [1.059, 2.156, 15.436], [5.422, 7.875, 16.179], [1.541, 8.377, 15.167], [6.616, 7.481, 18.118], [2.182, 1.462, 12.939], [7.048, 6.856, 12.309], [7.116, 4.226, 18.376], [1.297, 1.212, 18.038], [5.65, 1.983, 15.533], [0.456, 6.726, 16.043], [3.909, 5.207, 14.168], [4.248, 2.387, 20.067], [9.36, 3.637, 13.844], [7.87, 2.505, 9.793], [9.172, 5.773, 16.927], [6.003, 5.753, 13.759], [7.327, 3.047, 15.043], [4.192, 9.348, 20.017], [3.181, 5.367, 11.982]]}, "structure_after_r2SCAN": {"cell_angstrom": [10.5, 10.5, 29.0], "elements": "Si Si O O O O O Si O O Si O O O Si O O O Si O O Si Si O O O O Si O O O O Si O Si O Si O Si O O O O O Si O Si Si Si O O Si Si O O O O O O Si O O O O O Si O Si Si O Si O O O O Hf O Hf Hf Hf O O O O O O Hf Hf Hf O O O Hf Hf Hf O O O O O Hf O O O O Hf Hf O O Hf O Hf O O O Hf Hf O O O Hf Hf O O Hf O Hf Hf O Hf O Hf O O O O O O O O O O O O O O O Ga Po Po O O Ga Po O O O Po Po O O O O O Po O O", "tags": "00011101010000001100100100011011000111101101111110000000010110110001011022212212211211211212211211212222111122221212121212111122212211111111222211111111111111111111111", "positions_angstrom": [[7.484, 8.54, 6.024], [7.099, 0.85, 6.012], [1.597, 6.34, 5.681], [6.194, 1.354, 11.512], [5.484, 6.462, 11.056], [8.197, 8.303, 10.798], [4.735, 9.194, 8.69], [1.756, 9.558, 11.244], [6.748, 2.186, 5.146], [8.652, 0.422, 11.221], [2.865, 2.581, 6.149], [6.34, 3.605, 7.256], [8.898, 7.745, 6.07], [1.711, 3.65, 5.712], [1.023, 4.974, 6.323], [5.766, 0.5, 6.912], [2.471, 9.12, 12.646], [0.581, 5.091, 12.243], [5.43, 6.338, 5.787], [4.28, 2.982, 5.508], [5.293, 3.783, 11.664], [6.027, 9.98, 8.162], [9.657, 0.68, 7.842], [9.731, 3.006, 11.385], [5.428, 6.012, 7.402], [2.886, 7.628, 7.638], [1.308, 4.886, 7.925], [2.863, 8.624, 14.134], [1.329, 6.184, 10.156], [9.919, 5.189, 6.131], [6.79, 0.17, 9.362], [4.023, 1.682, 12.804], [6.574, 5.019, 8.039], [10.076, 2.051, 8.637], [5.82, 3.424, 5.715], [1.919, 3.606, 10.282], [7.344, 1.156, 10.455], [4.588, 5.657, 15.993], [1.836, 5.019, 11.193], [6.456, 7.503, 5.358], [4.08, 2.08, 10.098], [9.734, 4.616, 9.413], [7.07, 8.876, 7.572], [1.874, 3.128, 13.588], [5.186, 4.932, 10.508], [6.553, 4.8, 9.608], [9.671, 4.371, 12.419], [4.832, 2.204, 11.547], [9.26, 9.441, 10.495], [3.097, 2.569, 7.748], [2.08, 8.963, 5.552], [1.762, 10.338, 6.382], [2.645, 7.499, 6.034], [8.332, 1.097, 7.032], [2.472, 10.2, 7.826], [7.482, 9.965, 5.212], [10.321, 6.966, 8.082], [2.535, 8.81, 10.035], [4.007, 6.961, 5.344], [0.399, 5.71, 8.96], [8.586, 2.37, 16.293], [2.395, 1.121, 5.628], [9.486, 10.003, 8.963], [4.051, 4.591, 9.383], [0.201, 0.15, 6.712], [9.241, 6.435, 6.961], [7.943, 5.784, 7.652], [9.414, 3.061, 9.72], [3.154, 8.936, 8.56], [0.18, 9.113, 11.191], [3.196, 3.183, 9.283], [5.884, 4.93, 5.06], [5.673, 4.161, 21.555], [5.676, 7.661, 21.548], [8.201, 0.668, 21.749], [0.408, 7.535, 19.371], [8.198, 7.666, 21.746], [4.417, 0.661, 23.132], [5.268, 0.575, 19.46], [9.666, 4.163, 23.144], [2.947, 7.658, 21.739], [3.054, 2.646, 16.045], [4.297, 5.945, 19.344], [0.426, 0.674, 21.551], [9.202, 7.992, 18.346], [9.662, 5.703, 19.413], [4.418, 4.159, 23.138], [8.066, 2.231, 18.246], [4.221, 0.988, 15.633], [5.707, 2.413, 23.512], [6.821, 5.93, 19.911], [0.422, 4.161, 21.561], [9.667, 7.664, 23.133], [8.147, 6.009, 18.175], [0.536, 4.225, 19.5], [3.267, 2.407, 23.567], [1.108, 9.4, 19.747], [9.193, 0.321, 18.35], [0.458, 9.416, 23.495], [6.865, 9.293, 19.792], [1.835, 9.412, 22.028], [0.425, 7.66, 21.55], [2.951, 0.664, 21.742], [3.268, 9.409, 23.553], [4.349, 3.983, 17.871], [0.409, 0.784, 19.275], [5.615, 4.15, 19.428], [8.401, 5.318, 12.031], [8.517, 5.919, 23.566], [9.67, 0.665, 23.135], [5.678, 0.671, 21.553], [1.831, 2.411, 22.041], [4.126, 9.441, 14.903], [5.706, 9.412, 23.5], [1.682, 2.419, 19.922], [7.083, 5.914, 22.037], [2.982, 2.46, 18.183], [8.198, 4.164, 21.758], [4.142, 0.799, 17.594], [3.268, 5.914, 23.563], [5.292, 7.693, 19.444], [7.085, 9.416, 22.036], [1.303, 6.976, 17.542], [9.739, 2.682, 19.221], [7.75, 9.439, 17.981], [6.892, 2.489, 19.942], [4.416, 7.658, 23.127], [1.83, 5.908, 22.04], [8.52, 9.415, 23.564], [3.267, 5.693, 17.563], [0.457, 5.916, 23.512], [7.083, 2.415, 22.043], [6.711, 0.746, 18.066], [2.363, 0.698, 14.668], [2.045, 5.414, 15.486], [1.825, 0.658, 11.185], [1.634, 5.973, 19.954], [7.717, 1.675, 13.609], [6.716, 9.463, 16.217], [1.773, 4.206, 17.931], [8.519, 2.414, 23.571], [5.706, 5.913, 23.504], [0.459, 2.411, 23.514], [2.947, 4.16, 21.755], [4.129, 7.763, 17.456], [3.697, 7.212, 13.94], [0.27, 1.02, 13.528], [9.292, 1.574, 12.764], [1.113, 2.244, 15.255], [5.445, 7.868, 15.9], [1.57, 8.416, 15.05], [6.669, 7.435, 17.78], [2.168, 1.415, 12.805], [7.048, 6.831, 12.267], [7.192, 4.164, 17.997], [1.368, 1.219, 17.645], [5.74, 2.168, 15.364], [0.486, 6.697, 15.705], [3.856, 5.183, 14.08], [4.34, 2.347, 19.732], [9.487, 3.665, 13.834], [7.879, 2.527, 9.788], [9.204, 5.728, 16.51], [6.027, 5.77, 13.698], [7.436, 3.181, 14.894], [4.29, 9.372, 19.684], [3.198, 5.37, 11.916]]}, "run_times": ["melt and quench of 2 cells with the learned potential PET-MAD, 64 runs (167 atoms): 2,151 to 11,276 s each on 4 vCPUs (AMD EPYC, Intel Xeon).", "r²SCAN relaxation, 127 runs (167 atoms): 520 to 3,984 s each on 16 vCPUs (AMD EPYC, Intel Xeon).", "HSE06 single point, 4 runs (167 atoms): 663 to 1,108 s each on 16 vCPUs (AMD EPYC, Intel Xeon)."]}